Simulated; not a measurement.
{"formula": "Ru3AlGe2", "space_group": "P4/mmm", "property": "optical response and colour of a metal", "method": {"name": "r²SCAN", "program": "dft", "known_error": "In our tests on 21 metals, its reflectance near 633 nm missed the measured one by 4 percentage points in the median, but by 19 to 28 in copper, TiN and AuAl₂, and in an earlier test by 38 in VN."}, "notes": ["The spectrum is that of independent particles, without local fields or spin–orbit coupling. The free electrons' damping isn't calculated, but taken as 0.1 eV. The transitions between bands are smeared by 0.1 eV, and their lifetimes, which would smooth peaks and dips, are left out.", "A reflectance is a flat surface's at normal incidence, and the colour is that of its mirror reflection in daylight. They and ε are means over polarisations. The film is free-standing and has that mean ε, and the sunlight is AM1.5G. The sphere is far smaller than the wavelength, and a value for a range is a mean over photon energy. The dip is the lowest clear local minimum from 390 to 750 nm, and its place is only rough.", "The lowest plasmon is taken as the first energy at which ε₁ rises through zero with an ε₂ under 2, or under 5 if that zero is sharp. The strongest peak of energy loss can lie far higher. Over 8 eV ε₁ often grazes zero, so the plasmon can be many eV wide, and another zero could have counted. Its energy hasn't been tested against measurement."], "structure": {"cell": {"a": 2.998, "c": 8.975}, "sites": [["Ru", "1a", 0, 0, 0], ["Ru", "2g", 0, 0, 0.3294], ["Al", "1d", 0.5, 0.5, 0.5], ["Ge", "2h", 0.5, 0.5, 0.1722]], "relaxed_in": "r²SCAN", "starting_structure": "a calculated one from the Alexandria database"}, "values": {"unscreened_plasma_energy_of_free_electrons_eV": 6.34, "least_unscreened_plasma_energy_over_polarisations_eV": 5.64, "polarisation_of_plasmon_and_onset": "across c", "lowest_plasmon_eV": 22.84, "interband_onset_eV": null, "reflectance_percent": {"450 nm": 48, "550 nm": 44, "633 nm": 37, "650 nm": 35}, "permittivity_at_633_nm": {"ε1": 10, "ε2": 9.6}, "dip_in_reflectance": {"wavelength_nm": 740, "reflectance_percent": 30}, "interband_ε2": {"0.5 eV": 22, "0.75 eV": 7.2, "1 eV": 3.5, "1.25 eV": 2.6, "1.5 eV": 3.7, "2 eV": 10, "3 eV": 16, "5 eV": 7.0}, "colour_CIELAB": {"L*": 71, "a*": -3, "b*": -6, "C*": 7}, "sunlight_absorbed_by_an_opaque_piece_percent": 44, "daylight_through_a_10_nm_film_percent": 29, "width_of_hyperbolic_range_eV": 0.0, "absorption_of_a_small_sphere_in_water_um2_per_um3": {"400 to 700 nm": 11, "700 to 1350 nm": 12}, "mean_interband_ε2_from_800_to_2500_nm": 5.9}, "ground_state": {"method": "r²SCAN", "program": "dft", "energy_above_hull_meV_per_atom": 11, "magnetic_order": "none"}, "notes_on_the_results": {"notes": ["The DFT code found the electrons' ground state again for the spectrum, with its own PAW datasets, at the structure that an earlier build had relaxed. The spectrum's ε₁ includes, at each photon energy, the part from the empty bands above those that are summed, and from the atoms' cores where their datasets allow that.", "The free electrons' plasma energy is 6.34 eV (6.7 across c and 5.6 along c). The plasmon is given for light polarised across c, where the crystal conducts best. That polarisation's ε₁ first rises through zero at 1.61 eV, but with an ε₂ of 5.7 that is too damped to count as a plasmon. The lowest zero that is sharp, or has little loss, is the plasmon at 22.84 eV. By axis, the lowest plasmons are: none under 8 eV (a zero at 1.61 eV is too damped) across c and 1.40 eV along c.", "Up to 8 eV, the mean ε₂ of the transitions between bands has local peaks of 18 at 2.7 eV and 13 at 7.0 eV. For light polarised across c, the ε₂ of the transitions between bands is already over 1 at 0.3 eV, the lowest energy that is looked at, so no onset is given. A clear window, in which it stays under 1 just above the plasmon, is looked for only where the plasmon lies under 5 eV.", "At 633 nm, depending on the polarisation, it reflects 35% across c and 41% along c, a contrast of 6 points.", "Between 0.5 and 5 eV, a small sphere of it in water absorbs with its most prominent peak at 1.49 eV, where its cross-section for each volume is 25 μm² per μm³ and ε is −3.9 + 4.9i for the polarisation that absorbs most. By 5 eV that cross-section has risen further, to 58. The sphere's plasmon needs ε₁ near −3.5 and a small ε₂.", "From 4.54 eV to 4.90 eV, ε₁ is negative for one polarisation and positive for another, and that is the widest of several such stretches. But to count as hyperbolic it has to be larger in size than ε₂ in both, and no such range is 0.05 eV wide. Within that stretch it comes nearest at 4.86 eV, where ε is 0.13 + 8.0i across c and −0.14 + 7.4i along c."]}, "run_times": {"this_property": ["r²SCAN single point with independent-particle optics (6 atoms, 726 k-points, 41 empty bands, k·p interpolation between 363 of the k-points): 28 s on 16 vCPUs (Intel Xeon)."]}}